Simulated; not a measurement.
{"formula": "WMoSe2S2", "space_group": "P-6m2", "property": "point defect", "of": {"defect": "Nb on W's site"}, "method": {"name": "r²SCAN+rVV10 supercell at one k-point, searched from several starting structures in PBEsol, corrected for its size, and set against HSE06's band edges", "program": "VASP 6.6.1, with our DFT code for the band edges and the permittivity, and pydefect 0.10.1 for the correction", "known_error": "Twenty-four acceptors' levels were 0.26 eV from measured ones on average, and mostly too deep; formation energies were 0.5 eV off for Schottky and Frenkel pairs, nearly all in halides, and a like calculation of neutral oxygen vacancies was 0.8 eV off."}, "notes": ["Charges from +1 to −1 were calculated, in a supercell of 54 atoms whose images lie 9.7 Å apart. There, at one mean-value k-point, away from Γ, VASP relaxed ten defect structures with PBEsol, and then, with r²SCAN+rVV10, the best at each charge that the defect held. A relaxation stops, often at its first step in the second functional, once it is predicted to gain under 4 meV more in the first or 8 meV in the second, and that gain is counted. One that runs out of steps may have up to 50 meV left. The size correction (after Kumagai and Oba) uses a static permittivity of 6.1 to 14.9 by axis.", "Where Nb has a partly filled d or f shell, its levels are less sure, since r²SCAN misplaces such a shell.", "Each charge's spin was chosen at a k-point that splits degenerate levels, and in PBEsol unless another came close there, so a higher one may be the true one. Only the nearest neighbours are listed, so longer bonds may be left out."], "caution": "The crystal's structure or ground state is in some doubt; see the notes after the results.", "structure": {"cell": {"a": 3.232, "c": 12.814}, "sites": [["W", "1a", 0, 0, 0], ["Mo", "1d", "1/3", "2/3", 0.5], ["Se", "2g", 0, 0, 0.3687], ["S", "2h", "1/3", "2/3", 0.1204]], "relaxed_in": "r²SCAN+rVV10", "starting_structure": "a calculated one from the Alexandria database"}, "values": {"host_band_gap_eV": 1.25, "stable_charges": [0, -1], "transition_levels": [{"charges": "0/-1", "above_valence_band_eV": 0.09, "below_conduction_band_eV": 1.17, "kind": "shallow acceptor"}], "formation_energy_with_fermi_level_at_valence_band_top_eV": {"0": 0.04, "-1": 0.12}, "formation_energy_with_fermi_level_in_mid_gap_eV": -0.5, "growth_for_these_energies": {"favours_the_defect": "most", "chemical_potentials_from_elements_at_0_K_eV": {"Nb": -2.67, "W": -1.67}, "in_equilibrium_with": ["the phases into which the crystal would decompose, in its place", "solid WS₂ from the Materials Project", "solid MoSe₂ from the Materials Project", "solid NbSe₂ from the Materials Project", "solid Mo₃Se₄S₂ from our own calculations"]}}, "ground_state": {"method": "r²SCAN+rVV10", "program": "our DFT code", "energy_above_hull_meV_per_atom": 13, "magnetic_order": "none"}, "notes_on_the_results": {"notes": ["Aligned by the mean electrostatic potential, HSE06's valence-band top lies 0.23 eV below r²SCAN+rVV10's, and its conduction-band bottom 0.10 eV above r²SCAN+rVV10's, whose gap is 0.93 eV with the supercell's settings. These values leave out spin–orbit coupling, which narrows the ground state's gap by 0.04 eV. Unless it is said below, a deep level stays put while those edges move, so its depth changes by that edge's shift.", "The level (0/−1) is shallow: no deeper state of its hole was found by a search that began in PBEsol, and a hydrogen-like model with a calculated band mass of 0.78 free-electron masses binds it by roughly 0.086 eV.", "At a charge of −1, it has 6 S at 2.47 Å, where W had 6 S at 2.42 Å.", "These energies put the crystal 13 meV per atom above its competing phases of other formulas, which is within the functional's error, so it is taken as level with them, which narrows the chemical potentials' range or fixes them.", "With the Fermi level less than 1.13 eV below the conduction-band bottom its energy is below zero, so it would form until it had pushed the Fermi level back.", "The remaining notes are on the crystal's structure and ground state.", "At its size, the gap in r²SCAN+rVV10 is typically 20 to 40% too narrow, by our tests, and can be under half the real one."]}, "run_times": {"this_property": ["Our DFT code, r²SCAN single point, 2 runs (6 atoms): 3 s (98 k-points) and 6 s (432 k-points) on 4 vCPUs (AMD EPYC).", "Our DFT code, r²SCAN single point with band energies, 3 runs (6 atoms): from 6 s (300 k-points, bands at 12 k-points) to 20 s (300 k-points, bands at 124 k-points) on 4 vCPUs, summing to 35 s.", "Our DFT code, HSE06 single point with band energies (6 atoms, 243 k-points, bands at 2 k-points): 54 s on 16 vCPUs (Intel Xeon).", "Our DFT code, HSE06 single point (6 atoms, 243 k-points): 59 s on 16 vCPUs (AMD EPYC).", "Our DFT code, r²SCAN DFPT Γ-point phonons, permittivity and Born charges with their ground state (6 atoms, 300 k-points, further k-points of its own for the field's response): 19 s on 16 vCPUs (AMD EPYC).", "pydefect, finite-size charge corrections, 9 runs: 2 to 3 s each on 4 vCPUs (AMD EPYC), summing to 25 s.", "Its runs, timed or not, include those on the perfect crystal, and any on an element, but not those behind its hull of competing phases."]}}